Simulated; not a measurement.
{"property": "capture of carriers at a defect's level", "host": "wurtzite GaN", "formula": "GaN", "space_group": "P6_3mc", "defect": "As on a site of Ga", "symbol": "As_Ga", "level": "(+2/+1)", "series": ["Capture at the levels of As_Ga in wurtzite GaN", "Capture at the (+2/+1) level of As_Ga in wurtzite GaN, alone and with a neighbouring defect", "Capture at the (+2/+1) level of defects on a site of Ga in wurtzite GaN", "Capture at the (+2/+1) level of As on a cation's site, in several hosts"], "method": "Every value is calculated by DFT, and not measured, in our plane-wave PAW DFT code. Each is under its method's name: the screened hybrid HSE06; DD-r²SCAN, which is r²SCAN with a share of 1/ε∞ = 0.184 of unscreened exact exchange; the middle-range hybrid HISS; or plain r²SCAN, whose gap is too narrow. The cell has 156 sites, on r²SCAN's lattice, with one mean-value k-point and smooth cutoffs centred on 480 eV (HSE06 and HISS) and 510 eV (DD-r²SCAN and r²SCAN). Each charge's start came from a search of many sites, shapes and spins in r²SCAN and HSE06. HSE06 relaxed those starts. To find two states that a downhill path joins, one charge's structure is then given the other charge and relaxed. Each method relaxed both states at those spins, and followed each along the line through the minima, with closed shells kept unpolarised. Lower electronic states were searched for at both minima's structures, and not at the other points. The points take a looser SCF tolerance than the default, which moved a test's energy by under 0.2 meV. Where the carrier leaves its orbital on the defect, the difference of the two curves is extended as a straight line. Levels have Kumagai and Oba's correction (Phys. Rev. B 89, 195205), and count from that method's own band edges. The ions beyond the cell are added, as a second vibration that a point charge displaces, to the relaxation energies, Huang–Rhys factors, light, barriers and cross-sections. Cross-sections follow Alkauskas, Yan and Van de Walle (Phys. Rev. B 90, 075202), on each method's anharmonic curves. All take HSE06's electron–phonon coupling with the bands within 26 meV of the edge, uncorrected for the cell's charge, and a point charge's Sommerfeld factor at HSE06's harmonic mean mass. That analysis is by our own code. There is no spin–orbit coupling, dispersion term, vibrational entropy or narrowing of the gap by vibrations.", "lab_check": {"result": "This kind missed most of the marks that were set before it was compared with measurements. Only its levels passed. The figures are HSE06's, mostly for Si, Ge and GaN, and no gate oxide or silicon nitride was checked.", "levels": "Passed in HSE06 and DD-r²SCAN, and missed in the other two. 55 of 57 were found, and missed by 0.13 eV on average (10% of the gap), and by up to 0.67. DD-r²SCAN's missed by 0.13, HISS's by 0.18 and r²SCAN's by 0.28. Differences within a host missed by 0.14 eV, which is 90% of their mean size, though those over 0.2 eV had the right sign in 93% of pairs. The only three in oxides (Ga₂O₃ and ZnO) were all about 0.4 eV too shallow (34 to 71% of their depth). HSE06's gaps of GaN and AlN are 8% too narrow, and the other hybrids' 5 to 16% too wide. Oxides' gaps may be further off.", "relaxation_energies": "Missed. 20 were too large by 0.17 eV on average (53% of the measured mean), as an offset and not a factor, and the other hybrids' were larger still. In GaN about 0.07 eV of that comes from how the measured ones are defined. Changes within a host were good to 28%, and those over 0.1 eV had the right sign in 96% of pairs. Ten phonon energies were 37% too low, largely as they leave out the ions beyond the cell.", "light": "Missed. All 16 energies were too low, by 0.45 eV on average (17%; DD-r²SCAN's missed by 12% and HISS's by 11%) and by up to 1.3 in ZnO, though changes over 0.2 eV within a host all had the right sign. Ten widths in GaN were within 11% on average, but their order was unreliable.", "cross_sections": "Missed badly. 30 of 44 got a value. The 16 that release under three times their relaxation energy were off by a median factor of 10, and by up to 10⁵. The other 14 were off by a median factor of about 6,000, and by up to 10¹⁰ or more, nearly all too low, as were all 7 at attractive centres.", "barriers": "Missed. The cross-sections' own had a value for only 11, which missed by 0.02 eV on average, or as much as their size. Of the 16 classical barriers on the curves, 8 were under 0.1 eV, and the rest were 0.12 to 2.3 eV. So a high barrier or a small cross-section here doesn't show that the real capture is slow."}, "known_error": "A random sample, of 69 levels of 25 defects, was repeated in HSE06 in a cell about twice as large, at one k-point. In gaps over 2 eV the levels moved by 0.3% of the gap on average, the relaxation energies by 1.5% of their mean and the barriers by 5% of theirs. In narrower gaps those were 1.3%, 7% and 27%, the last mostly in a few cases. Cross-sections typically moved under twofold, but at worst by over 10⁵ (in Ge). By the later, fuller set of those repeats, about one in nine distances between the minima, and one in seven Huang–Rhys factors, moved by 10% or more. Searching 26 crossings in all coordinates changed their barriers by about 20% of their mean, and lowered 5 by over 0.1 eV. In a small cell, VASP's HSE06 repeated 172 sums of the two relaxation energies to 0.3% of their mean in the wider gaps, and to 0.5% in the narrower. In one more it ended in another electronic state, and was 55% higher. A barrier that rests on an extended curve is rough. Searching 47 defects again, with three times the random moves, found a state that was over 0.1 eV lower at 5 of their 154 stable charges (3%), all in oxides.", "definitions": "Q is the mass-weighted distance along the straight line from the higher charge's minimum (x = 0) to the lower's (x = 1). A charge's relaxation energy is its energy at the other's structure above its own minimum. Its phonon energy is from the cell's curvature along Q about that minimum, and its Huang–Rhys factor counts the phonons in its relaxation. A barrier on the curves is the least classical energy at which the two states meet, with the carrier at its band's edge. Tunnelling or a crossing off the line can make a real activation energy far lower, and a repulsive centre's field adds to it. Marcus's is (released − λ)²/4λ, for the mean relaxation energy λ, where the two are within twofold. A capture is inverted if it releases more than the final charge's relaxation energy. Light's energies are vertical ones, between the level and that band's edge. They're given where they lie in the gap and both charges keep the carrier on the defect, and don't show that it glows. A width is at half height, for a Gaussian. It takes one vibration along the line for all those in the cell, and so is narrower than they would give wherever soft and stiff ones both take part. A cross-section is for direct capture by many phonons alone, into one final structure, and is the coefficient over √(3kT/m), with the density-of-states mass. It leaves out capture through excited or hydrogen-like states, other vibrations, Auger capture and light, so a real one can be far larger. The carrier is taken to be in its band, though many oxides trap holes by themselves. A host's atom between the sites, with an empty site beside it, has sometimes just swung aside by about 1 Å, with its bonds whole. A small v is a vacancy.", "notes_with_values_in_HSE06_unless_they_name_another_method": ["Some of these results are doubtful; see the notes after them."], "band_gap_eV": {"HSE06": 3.21, "DD-r²SCAN": 3.69, "HISS": 4.06, "r²SCAN": 2.36}, "level_above_valence_band_eV": {"HSE06": 3.01, "DD-r²SCAN": 3.17, "HISS": 3.52, "r²SCAN": 2.26}, "distance_between_the_minima_u½Å": {"HSE06": 1.95, "DD-r²SCAN": 2.21, "HISS": 2.36, "r²SCAN": 1.75}, "longest_move_of_an_atom_Å": {"HSE06": 0.34, "DD-r²SCAN": 0.39, "HISS": 0.43, "r²SCAN": 0.29}, "part_of_each_relaxation_energy_from_ions_beyond_the_cell_eV": 0.14, "states": [{"charge": 2, "net_spin_μB": 0, "structure_in_HSE06": "One As lies on a 4-fold site of Ga, with 4 N at 1.82 to 1.83 Å.", "relaxation_energy_eV": {"HSE06": 1.45, "DD-r²SCAN": 1.66, "HISS": 1.93, "r²SCAN": 1.23}, "phonon_energy_meV": {"HSE06": 64, "DD-r²SCAN": 64, "HISS": 67, "r²SCAN": 64}, "Huang_Rhys_factor": {"HSE06": 22.0, "DD-r²SCAN": 25.0, "HISS": 28.0, "r²SCAN": 19.0}}, {"charge": 1, "net_spin_μB": 1, "structure_in_HSE06": "One As lies on a 4-fold site of Ga, with 4 N at 1.91 to 2.16 Å.", "relaxation_is_a_rough_one_from_an_extended_curve_in": "HSE06, DD-r²SCAN, HISS and r²SCAN", "relaxation_energy_eV": {"HSE06": 0.84, "DD-r²SCAN": 1.08, "HISS": 1.34, "r²SCAN": 0.89}, "phonon_energy_meV": {"HSE06": 41, "DD-r²SCAN": 41, "HISS": 41, "r²SCAN": 42}, "Huang_Rhys_factor": {"HSE06": 19.0, "DD-r²SCAN": 25.0, "HISS": 31.0, "r²SCAN": 19.0}}], "electron_capture": {"reaction": "As_Ga(+2) + e⁻ → As_Ga(+1)", "centre": "attractive", "energy_released_eV": {"HSE06": 0.21, "DD-r²SCAN": 0.52, "HISS": 0.54, "r²SCAN": 0.1}, "barrier_rests_on_an_extended_curve_in": "HSE06, DD-r²SCAN, HISS and r²SCAN", "Marcus's_barrier_eV": {"HSE06": 0.19, "DD-r²SCAN": 0.13, "HISS": 0.18, "r²SCAN": 0.22}, "absorbed_light_that_frees_the_carrier_eV": {"HSE06": 1.65, "DD-r²SCAN": 2.18, "HISS": 2.47, "r²SCAN": 1.33}, "doubts_on_the_cross_section": "A value over 2.1e-13 cm² passes what s-wave scattering allows at 300 K, so it only shows that the capture is very fast.", "direct_multiphonon_cross_section_at_300_K_cm²": {"HSE06": 4.9e-14, "DD-r²SCAN": 5.1e-13, "HISS": 5.6e-14, "r²SCAN": 5.1e-15}, "its_range_among_the_hybrids_in_decades": 1.0, "in_HSE06": {"coupling_eV_per_u½Å": 0.42, "coupling_taken_at": "As_Ga(+1)", "Sommerfeld_factor_at_300_K": 15.0, "coefficient_at_300_K_cm³_per_s": 1.3e-06, "cross_section_cm²": {"150 K": 1.8e-14, "450 K": 1.1e-13}, "its_activation_energy_near_300_K_eV": 0.05}}, "hole_capture": {"reaction": "As_Ga(+1) + h⁺ → As_Ga(+2)", "centre": "repulsive", "energy_released_eV": {"HSE06": 3.01, "DD-r²SCAN": 3.17, "HISS": 3.52, "r²SCAN": 2.26}, "Marcus's_barrier_eV": {"HSE06": 0.76, "DD-r²SCAN": 0.59, "HISS": 0.54, "r²SCAN": 0.34}, "emitted_light_eV": {"HSE06": 1.56, "DD-r²SCAN": 1.51, "HISS": 1.59, "r²SCAN": 1.03}, "its_width_at_0_K_eV": {"HSE06": 0.65, "DD-r²SCAN": 0.65, "HISS": 0.69, "r²SCAN": 0.62}, "doubts_on_the_cross_section": "The coupling along the line is very weak, as it is where symmetry forbids it, so other vibrations, or a band just past the edge, may carry the capture.", "direct_multiphonon_cross_section_at_300_K_cm²": {"HSE06": "under 1e-24", "DD-r²SCAN": 1.3e-24, "HISS": 1.6e-24, "r²SCAN": 7.6e-23}, "in_HSE06": {"coupling_eV_per_u½Å": 0.0017, "coupling_taken_at": "As_Ga(+1)", "Sommerfeld_factor_at_300_K": 0.0056}}, "agreement_between_methods": {"the_level_lies": {"in the gap's upper half": "HSE06, DD-r²SCAN, HISS and r²SCAN"}, "the_lower_barrier_on_the_curves_is": {"the electron's": "HSE06, DD-r²SCAN and HISS", "neither, within 0.05 eV or both too high": "r²SCAN"}, "the_electron's_capture_is": {"not inverted": "HSE06, DD-r²SCAN, HISS and r²SCAN"}, "the_hole's_capture_is": {"inverted": "HSE06, DD-r²SCAN, HISS and r²SCAN"}, "range_of_λ_among_the_hybrids_as_percent_of_its_mean": 36}, "atoms_in_HSE06": {"orbital_that_takes_the_carrier": "By Löwdin's projections at x = 0.5 and one k-point, which can make like atoms differ, it has 20% on As1 (mostly s), 16% on N4 (mostly p), 8% on N2 (mostly p), 8% on N3 (mostly p) and 8% on N1 (mostly p), and 12% on the half of the atoms that is furthest from the defect.", "bonds_and_near_distances_that_change_most_Å_from_+2_to_+1": ["N4–As1 1.830 → 2.163", "Ga3–N4 2.037 → 1.932", "Ga1–N4 2.037 → 1.934", "Ga2–N4 2.037 → 1.934", "N2–As1 1.820 → 1.910", "N3–As1 1.821 → 1.909"], "columns": "atom | place at x = 0, in Å from the defect's middle | move to x = 1, in Å | moments at x = 0 and 1, in μB | Bader charges likewise", "nearest_atoms": ["As1 | 0.00 0.00 0.00 | 0.00 0.00 0.00 | 0.00 0.19 | 2.30 1.71", "N1 | 1.49 0.86 -0.60 | 0.05 0.03 -0.07 | 0.00 0.09 | -1.61 -1.59", "N2 | -1.49 0.86 -0.60 | -0.06 0.03 -0.08 | 0.00 0.10 | -1.61 -1.59", "N3 | 0.00 -1.72 -0.60 | 0.00 -0.06 -0.08 | 0.00 0.10 | -1.61 -1.59", "N4 | 0.00 0.00 1.83 | 0.00 0.00 0.34 | 0.00 0.32 | -1.61 -1.51", "Ga1 | 0.00 -1.89 2.60 | 0.00 0.02 0.05 | 0.00 0.01 | 1.70 1.69", "Ga2 | -1.63 0.94 2.60 | 0.01 -0.01 0.05 | 0.00 0.01 | 1.70 1.69", "Ga3 | 1.64 0.94 2.60 | -0.01 -0.01 0.06 | 0.00 0.01 | 1.70 1.69"]}, "curves_in_HSE06": {"columns": "x | Q in u½Å | the cell's energy in eV above its own minimum, of As_Ga(+2) | of As_Ga(+1). Brackets mark a point that the curve leaves out, as one charge's electrons are changing their state there or before it, and a dash one that wasn't obtained.", "points": ["-0.95 | -1.86 | 2.652 | (2.970)", "-0.74 | -1.45 | 1.443 | (1.763)", "-0.52 | -1.02 | 0.637 | (0.953)", "-0.30 | -0.58 | 0.184 | (0.487)", "0.00 | 0.00 | 0.000 | (0.254)", "0.25 | 0.49 | 0.105 | (0.226)", "0.50 | 0.98 | 0.385 | 0.156", "0.75 | 1.47 | 0.794 | 0.047", "1.00 | 1.95 | 1.302 | 0.000", "1.45 | 2.83 | 2.380 | 0.158", "1.87 | 3.66 | 3.541 | 0.585", "2.37 | 4.64 | 4.973 | 1.375", "2.94 | 5.74 | (6.526) | 2.580"]}, "host_crystal": {"primitive_cell_Å": ["3.1839 0.0000 0.0000", "-1.5920 2.7574 0.0000", "0.0000 0.0000 5.1846"], "supercell_matrix": [[3, -1, 1], [-2, -3, 2], [1, -2, -2]], "nearest_image_Å": 12.6, "means_over_directions_in_r²SCAN": {"optical_permittivity": 5.43, "static_permittivity": 9.95, "mean_longitudinal_optical_phonon_meV": 91}, "masses_of_one_band_and_valley_in_HSE06": {"electron": {"density_of_states": 0.2, "harmonic_mean": 0.2}, "hole": {"density_of_states": 1.4, "harmonic_mean": 0.51}}}, "notes_on_the_results": {"notes_with_values_in_HSE06_unless_they_name_another_method": ["As_Ga(+1) is never the lowest charge (a negative U), by at least 0.28 eV: +2 and 0 are equal at 2.72 eV from the valence band's edge."]}, "run_times": ["HSE06 relaxation and search for lower electronic states in our DFT code, 3 runs (156 atoms): 19 to 26 s each on one H200.", "HSE06 in our DFT code: both charges' relaxations, the points of both curves, and the searches for lower electronic states (156 atoms): 196 s on one H200.", "HSE06 relaxation of the perfect supercell, and band edges in the primitive cell, in our DFT code (156 atoms): 19 s on one H200.", "HSE06 electron–phonon couplings with the band edges in our DFT code (156 atoms): 89 s on one H200.", "DD-r²SCAN in our DFT code: both charges' relaxations, the points of both curves, and the searches for lower electronic states (156 atoms): 194 s on one H200.", "DD-r²SCAN relaxation of the perfect supercell, and band edges in the primitive cell, in our DFT code (156 atoms): 17 s on one H200.", "HISS in our DFT code: both charges' relaxations, the points of both curves, and the searches for lower electronic states (156 atoms): 205 s on one H200.", "HISS relaxation of the perfect supercell, and band edges in the primitive cell, in our DFT code (156 atoms): 28 s on one H200.", "r²SCAN in our DFT code: both charges' relaxations, the points of both curves, and the searches for lower electronic states (156 atoms): 1,045 s on 32 vCPUs (Intel Xeon).", "r²SCAN relaxation of the perfect supercell, and band edges in the primitive cell, in our DFT code (156 atoms): 12 s on one H200."]}